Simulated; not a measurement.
{"formula": "Hf2CuSb3", "space_group": "P-4m2", "property": "optical response and colour of a metal", "method": {"name": "r²SCAN", "program": "dft", "known_error": "In our tests on 21 metals, its reflectance near 633 nm missed the measured one by 4 percentage points in the median, but by 19 to 28 in copper, TiN and AuAl₂, and in an earlier test by 38 in VN."}, "notes": ["The spectrum is that of independent particles, without local fields or spin–orbit coupling. The free electrons' damping isn't calculated, but taken as 0.1 eV. The transitions between bands are smeared by 0.1 eV, and their lifetimes, which would smooth peaks and dips, are left out.", "A reflectance is a flat surface's at normal incidence, and the colour is that of its mirror reflection in daylight. They and ε are means over polarisations. The film is free-standing and has that mean ε, and the sunlight is AM1.5G. The sphere is far smaller than the wavelength, and a value for a range is a mean over photon energy. The dip is the lowest clear local minimum from 390 to 750 nm, and its place is only rough.", "The lowest plasmon is taken as the first energy at which ε₁ rises through zero with an ε₂ under 2, or under 5 if that zero is sharp. The strongest peak of energy loss can lie far higher. Over 8 eV ε₁ often grazes zero, so the plasmon can be many eV wide, and another zero could have counted. Its energy hasn't been tested against measurement."], "structure": {"cell": {"a": 3.903, "c": 8.549}, "sites": [["Hf", "2g", 0, 0.5, 0.2631], ["Cu", "1a", 0, 0, 0], ["Sb", "1b", 0.5, 0.5, 0], ["Sb", "2g", 0, 0.5, 0.6237]], "relaxed_in": "r²SCAN", "starting_structure": "a measured one from the Crystallography Open Database"}, "values": {"unscreened_plasma_energy_of_free_electrons_eV": 3.93, "least_unscreened_plasma_energy_over_polarisations_eV": 2.17, "polarisation_of_plasmon_and_onset": "across c", "lowest_plasmon_eV": 17.23, "interband_onset_eV": null, "reflectance_percent": {"450 nm": 41, "550 nm": 42, "633 nm": 54, "650 nm": 55}, "permittivity_at_633_nm": {"ε1": -1.8, "ε2": 18}, "dip_in_reflectance": {"wavelength_nm": 410, "reflectance_percent": 40}, "interband_ε2": {"0.5 eV": 31, "0.75 eV": 28, "1 eV": 29, "1.25 eV": 20, "1.5 eV": 19, "2 eV": 16, "3 eV": 12, "5 eV": 14}, "plasmonic_quality_−ε1/ε2_at_633_nm": 0.1, "colour_CIELAB": {"L*": 72, "a*": 8, "b*": 4, "C*": 8}, "sunlight_absorbed_by_an_opaque_piece_percent": 48, "daylight_through_a_10_nm_film_percent": 33, "width_of_hyperbolic_range_eV": 0.0, "absorption_of_a_small_sphere_in_water_um2_per_um3": {"400 to 700 nm": 14, "700 to 1350 nm": 5.8}, "mean_interband_ε2_from_800_to_2500_nm": 25}, "ground_state": {"method": "r²SCAN", "program": "dft", "energy_above_hull_meV_per_atom": 53, "magnetic_order": "none"}, "notes_on_the_results": {"notes": ["The free electrons' plasma energy is 3.93 eV (4.6 across c and 2.2 along c). The plasmon is given for light polarised across c, where the crystal conducts best. That polarisation's ε₁ first rises through zero at 1.39 eV, but with an ε₂ of 15 that is too damped to count as a plasmon. The lowest zero that is sharp, or has little loss, is the plasmon at 17.23 eV.", "Up to 8 eV, the mean ε₂ of the transitions between bands has a local peak of 18 at 3.5 eV. For light polarised across c, the ε₂ of the transitions between bands is already over 1 at 0.3 eV, the lowest energy that is looked at, so no onset is given. A clear window, in which it stays under 1 just above the plasmon, is looked for only where the plasmon lies under 5 eV.", "At 633 nm, depending on the polarisation, it reflects 52% across c and 56% along c, a contrast of 4 points.", "Between 0.5 and 5 eV, a small sphere of it in water absorbs with its most prominent peak at 2.20 eV, where its cross-section for each volume is 16 μm² per μm³ and ε is 0.91 + 12i for the polarisation that absorbs most. By 5 eV that cross-section has risen further, to 39. The sphere's plasmon needs ε₁ near −3.5 and a small ε₂.", "From 0.3 eV, the lowest energy that is looked at, to 1.38 eV, ε₁ is negative for one polarisation and positive for another, and that is the widest of several such stretches. But to count as hyperbolic it has to be larger in size than ε₂ in both, and no such range is 0.05 eV wide. Within that stretch it comes nearest at 0.62 eV, where ε is −36 + 34i across c and 23 + 31i along c."]}, "run_times": {"this_property": ["r²SCAN single point with independent-particle optics (6 atoms, 486 k-points, 48 empty bands): 8.0 min on 4 vCPUs (AMD EPYC)."]}}